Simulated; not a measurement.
{"formula": "Pb(AsF6)F", "space_group": "P-1", "property": "large polarons", "method": {"name": "r²SCAN+rVV10, by Fröhlich's model and Feynman's solution of it, from the band masses, the Born charges and the vibrations at Γ, with the response to a field in r²SCAN", "program": "dft", "known_error": "In our tests on six simple semiconductors and halides, the electrons' coupling lay within 20% of the value that follows from measurements in five (listed by Devreese, arXiv:cond-mat/0004497) and was half of it in CuCl (whose measured phonon we took from memory), and holes, edges of d or f bands and compounds of Pb, Bi or Po weren't tested."}, "notes": ["Spin–orbit coupling is left out. Where an edge is made of the levels of Pb or As, other than s levels, it can change that carrier's mass severalfold, and the other values change with the mass.", "Masses are in electron masses, at the polar phonons' energy from each band edge, and α is the Fröhlich coupling. The model leaves out short-range forces, which can trap a carrier whatever its α.", "Here k is in the reciprocal vectors of the cell that is given.", "The remaining notes are on the crystal's structure and ground state.", "Without spin–orbit coupling, the gap in r²SCAN+rVV10 of a halide of Tl or Pb is typically about 10% too narrow.", "With spin–orbit coupling a gap in r²SCAN+rVV10 is usually too narrow, so it needn't be nearer the real one than the gap without."], "caution": "Some of these results are doubtful; see the notes after them.", "structure": {"cell": {"a": 4.608, "b": 7.194, "c": 7.355, "alpha": 106.36, "beta": 101.82, "gamma": 90.48}, "sites": [["Pb", "2i", 0.1753, 0.3466, 0.2914], ["As", "2i", 0.3508, 0.1868, 0.7858], ["F", "2i", 0.0702, 0.063, 0.8395], ["F", "2i", 0.1261, 0.185, 0.563], ["F", "2i", 0.2106, 0.4062, 0.8941], ["F", "2i", 0.2807, 0.5753, 0.5892], ["F", "2i", 0.3684, 0.6877, 0.2668], ["F", "2i", 0.4266, 0.8002, 0.9886], ["F", "2i", 0.4831, 0.9678, 0.6798]], "relaxed_in": "r²SCAN+rVV10", "starting_structure": "a measured one from the Crystallography Open Database"}, "values": {"electron_frohlich_coupling": 7.72, "electron_polaron_binding_meV": null, "electron_polaron_mass_m_e": null, "hole_frohlich_coupling": 14.9, "hole_polaron_binding_meV": null, "hole_polaron_mass_m_e": null, "mean_longitudinal_polar_phonon_meV": 30}, "ground_state": {"method": "r²SCAN+rVV10", "program": "dft", "energy_above_hull_meV_per_atom": 0, "magnetic_order": "none"}, "notes_on_the_results": {"notes": ["ε∞ is 2.61 and ε₀ is 16.6, and 1/ε∞ − 1/ε₀, as a mean over directions, is 0.317. The longitudinal polar modes that screen most lie between 10 and 90 meV. One mean stands for them only roughly.", "Electrons, at the zone-boundary point k = (0, 0.5, −0.5): the conductivity mass is 1.1, and α uses ⟨√m⟩² = 1.1. Summed over the polar modes, α is 7.72, and with a mean phonon of 30 meV the length √(ħ/2mω) is 10.7 Å. The polaron is bound by 276 meV, and its mass is 30. By direction and band, the masses run from about 0.65 to 2.0 or more, so one mass stands for them only roughly. The polaron's binding and mass count as no value, since so strongly coupled a carrier may well trap itself and hop, which a large polaron's model doesn't describe.", "Holes, at Γ: the conductivity mass is 4.0, and α uses ⟨√m⟩² = 4.2. Summed over the polar modes, α is 14.94, and with a mean phonon of 30 meV the length √(ħ/2mω) is 5.5 Å. The polaron is bound by 793 meV, and its mass is 4600. With the band's anisotropy, the coupling adds to the polaron's mass, to first order, as α = 18.58 would in a round band. By direction and band, the masses run from about 2.1 to 23 or more, so one mass stands for them only roughly. The polaron's binding and mass count as no value, since so strongly coupled a carrier may well trap itself and hop, which a large polaron's model doesn't describe. Another valley at a point near k = (0.48, 0.48, −0.53), 0.11 eV further from the gap, is left out. At the zone-boundary point k = (0, 0.5, −0.5) the valence bands are within 0.04 eV of this edge, which a parabola with that conductivity mass wouldn't be, so the holes' values are rough.", "Each band within 0.12 eV of an edge is calculated out to 0.4 Å⁻¹ from it, and interpolated smoothly between the calculated directions. The conductivity mass is from the carriers' mean squared speed in those bands, by Boltzmann's weights. Their kT is set to two fifths of the phonons' energy, so that a parabolic band's current would be carried at that energy.", "For the coupling and the range of masses, a band is taken as a parabola in each direction, which understates α and the polaron's mass where it flattens further out. Where it doesn't reach the phonons' energy, the parabola is fitted where it comes nearest to that, and is rough. In the coupling, a split-off band counts by its Boltzmann factor at 300 K, or is left out if it's over 0.04 eV away and flat in some direction. A polaron's mass is the conductivity mass times the factor that Feynman's whole solution gives for the ellipsoid that best fits its band."]}, "run_times": {"this_property": ["r²SCAN+rVV10 finite-difference Γ-point phonons with their ground state (18 atoms, 45 k-points): 3.0 min on 16 vCPUs (AMD EPYC).", "r²SCAN DFPT permittivity and Born charges with their ground state (18 atoms, 45 k-points, further k-points of its own for the field's response): 16 s on 16 vCPUs (AMD EPYC).", "r²SCAN+rVV10 single point with band energies, 5 runs (18 atoms, 45 k-points): from 6 s (bands at 30 k-points) to 13 s (bands at 189 k-points) on 16 vCPUs (AMD EPYC), summing to 45 s.", "Together these used 63 vCPU-minutes."]}}